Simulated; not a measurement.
{"material": "P4/mmm CoPt(001) on P-3m1 SiTe₂(01-11)", "family": "joints between two conductors", "design": {"substrate": "SiTe2", "film": "CoPt", "fit": 1}, "method": "One abrupt interface between two stoichiometric slabs in vacuum, at 0 K, with the film strained to the substrate. Indices are on the axes of each space group's standard setting. Each crystal was relaxed beforehand in r²SCAN+rVV10 in VASP. The learned potential PET-MAD ranked its faces and endings, and with D3 chose the arrangement, and but for magnetic metals and some other magnets set the film's thinning and inner displacements and each slab's far face, which DFT holds as they are. r²SCAN+rVV10 in our DFT code (PAW, 480 eV, dipole correction) relaxed up to 6 Å on each side of the interface, and the same atoms of each slab alone, for up to three pairs of endings. The values are those of the pair with the highest work of separation less the cost of its two cuts, which is the potential's less what the bare slabs gain in DFT.", "check_against_measurements": {"summary": "The works were compared with published values for 30 pairs. The 6 pairs of solid elements, whose values rest on estimated surface energies, were 0.27 J/m² off (root mean square), but the 24 of a metal on a carbide, nitride or boride, mostly measured as liquid drops and then raised by 28% (the median by which the solid metals' calculated surface energies exceed their liquids' measured surface tensions), were 1.3 J/m² too high on average, and their differences hardly beat predicting none (1.15 against 1.26 J/m²). The work functions of 41 faces, nearly all of elements, were 0.31 eV off, and 0.11 eV too low on average. Works between other compounds, and the distance, are unchecked. About a fifth of the library was added after this comparison: most of its magnets, ordered alloys and semimetals, every crystal of over 24 atoms, and those with Pr, Nd or a noble gas.", "properties": {"work of separation": {"bar": "missed, with an error in a change of 1.18 J/m², against a bar of 0.45 and 1.44 for predicting no change", "least_change_taken_as_resolved": "1.45 J/m²"}, "contact potential": {"bar": "missed, with an error in a change of 0.41 eV, against a bar of 0.30 and 0.82 for predicting no change", "least_change_taken_as_resolved": "0.45 eV"}}}, "warnings": ["Nothing tests how far the two crystals would react in time, or whether this interface could be grown. Other faces, endings or oxygen contents can give very different values."], "caution": "Some of these results are doubtful; see the notes after them.", "substrate": {"formula": "SiTe2", "space_group": "P-3m1", "lattice_lengths_A": [3.786, 3.786, 6.783], "face": "(01-11)", "cells_in_the_ending": 1, "outer_planes_before_relaxing": "SiTe, Te at 0.6 Å, SiTe at 3.1 Å", "on_the_relaxed_bare_face": "each element's outermost atom lies at a depth of 0.0 Å for Te and 0.8 Å for Si", "bare_work_function_eV": 5.32}, "film": {"formula": "CoPt", "space_group": "P4/mmm", "lattice_lengths_A": [2.672, 2.672, 3.711], "face": "(001)", "cells_in_the_ending": 1, "outer_planes_before_relaxing": "Co, Pt at 1.9 Å", "on_the_relaxed_bare_face": "each element's outermost atom lies at a depth of 0.0 Å for Co and 1.8 Å for Pt", "note": "The lattice lengths are the unstrained crystal's, and the bare levels the strained film's.", "bare_work_function_eV": 4.47}, "fit": "8 cells of CoPt(001) on 2 of SiTe₂(01-11), with [110] along [2-1-10], in 57.0 Å² and 88 atoms; the film is strained by +0.2% and −0.3% in the plane and +0.1% along its normal", "values": {"work_of_separation_J_per_m2": 2.78, "shortest_distance_across_A": 2.25, "contact_potential_eV": -0.86}, "standard_errors": {}, "definitions": {"work_of_separation_J_per_m2": "The energy to part the interface into two relaxed slabs, with the film still strained.", "shortest_distance_across_A": "The shortest distance between an atom of the substrate and one of the film.", "contact_potential_eV": "The film's work function less the substrate's, on the bare faces that join."}, "search": ["the learned potential PET-MAD, with D3's dispersion, relaxed 32 placings of 2 pairs of endings, and has a work of separation of 4.05 J/m² for this one", "SiTe₂ ends, before relaxing and in one cell of its face, in SiTe, Te at 0.6 Å, SiTe at 3.1 Å", "CoPt ends, before relaxing and in one cell of its face, in Co, Pt at 1.9 Å", "the potential has no spin, and was given Ni in place of Co", "in the search, ferromagnetic CoPt kept its bulk's structure throughout"], "other_endings": [], "bonding": "shortest distance across 2.25 Å (Co–Si, the film's atom first); contacts within 1.17 times their covalent radii and 0.7 Å of both atoms' shortest: Co–Si 14.0 per nm² at 2.25–2.38 Å, Co–Te 28.0 per nm² at 2.47–2.70 Å", "structure": {"cell_A": [[3.786, 0.0, 0.0], [0.0, 15.067, 0.0], [0.0, 0.0, 38.4]], "symbols": "Te Si Te Te Si Te Te Si Te Te Si Te Te Si Te Te Si Te Te Si Te Te Si Te Pt Co Pt Co Pt Co Pt Co Pt Co Pt Co Pt Co Pt Co Pt Co Pt Co Pt Co Pt Co Pt Co Pt Co Pt Co Pt Co Pt Co Pt Co Pt Co Pt Co Pt Co Pt Co Pt Co Pt Co Pt Co Pt Co Pt Co Pt Co Pt Co Pt Co Pt Co Pt Co", "substrate_atoms": 24, "positions_from_the_learned_potential_A": [[3.12, 6.15, 7.04], [1.24, 4.88, 8.13], [0.56, 2.46, 7.99], [1.83, 4.93, 10.6], [0.12, 2.83, 10.72], [1.96, 0.96, 10.96], [0.01, 3.27, 13.53], [1.94, 1.38, 13.56], [0.02, 7.02, 14.54], [1.93, 1.81, 16.67], [0.04, 14.76, 17.11], [1.93, 5.08, 16.66], [1.23, 13.68, 7.04], [3.13, 12.41, 8.13], [2.45, 10.0, 7.99], [3.72, 12.46, 10.6], [2.02, 10.36, 10.72], [0.07, 8.49, 10.96], [1.93, 10.92, 13.52], [0.06, 9.19, 13.38], [0.03, 14.58, 14.42], [1.93, 9.31, 16.7], [0.04, 7.22, 17.17], [1.93, 12.66, 16.69], [1.93, 1.57, 31.36], [0.03, 1.57, 29.5], [1.93, 1.57, 27.64], [0.03, 1.57, 25.78], [1.93, 1.57, 23.93], [0.03, 1.57, 22.07], [1.93, 1.57, 20.21], [0.03, 1.57, 18.36], [1.93, 5.34, 31.36], [0.03, 5.34, 29.5], [1.93, 5.34, 27.64], [0.03, 5.34, 25.78], [1.93, 5.34, 23.93], [0.03, 5.34, 22.07], [1.93, 5.34, 20.21], [0.03, 5.34, 18.36], [0.03, 3.45, 31.36], [1.93, 3.45, 29.5], [0.03, 3.45, 27.64], [1.93, 3.45, 25.78], [0.03, 3.45, 23.93], [1.93, 3.45, 22.07], [0.03, 3.45, 20.21], [1.93, 3.45, 18.36], [1.93, 9.1, 31.36], [0.03, 9.1, 29.5], [1.93, 9.1, 27.64], [0.03, 9.1, 25.78], [1.93, 9.1, 23.93], [0.03, 9.1, 22.07], [1.93, 9.1, 20.21], [0.03, 9.1, 18.36], [0.03, 7.22, 31.36], [1.93, 7.22, 29.5], [0.03, 7.22, 27.64], [1.93, 7.22, 25.78], [0.03, 7.22, 23.93], [1.93, 7.22, 22.07], [0.03, 7.22, 20.21], [1.93, 7.22, 18.36], [1.93, 12.87, 31.36], [0.03, 12.87, 29.5], [1.93, 12.87, 27.64], [0.03, 12.87, 25.78], [1.93, 12.87, 23.93], [0.03, 12.87, 22.07], [1.93, 12.87, 20.21], [0.03, 12.87, 18.36], [0.03, 10.99, 31.36], [1.93, 10.99, 29.5], [0.03, 10.99, 27.64], [1.93, 10.99, 25.78], [0.03, 10.99, 23.93], [1.93, 10.99, 22.07], [0.03, 10.99, 20.21], [1.93, 10.99, 18.36], [0.03, 14.75, 31.36], [1.93, 14.75, 29.5], [0.03, 14.75, 27.64], [1.93, 14.75, 25.78], [0.03, 14.75, 23.93], [1.93, 14.75, 22.07], [0.03, 14.75, 20.21], [1.93, 14.75, 18.36]], "relaxed_positions_A": [[3.12, 6.15, 7.04], [1.24, 4.88, 8.13], [0.56, 2.46, 7.99], [1.83, 4.93, 10.6], [0.12, 2.83, 10.72], [1.96, 0.96, 10.96], [0.04, 3.26, 13.5], [1.96, 1.35, 13.58], [0.01, 6.98, 14.49], [1.93, 1.83, 16.67], [0.03, 14.78, 17.02], [1.92, 5.05, 16.68], [1.23, 13.68, 7.04], [3.13, 12.41, 8.13], [2.45, 10.0, 7.99], [3.72, 12.46, 10.6], [2.02, 10.36, 10.72], [0.07, 8.49, 10.96], [2.02, 10.92, 13.52], [0.12, 9.18, 13.4], [0.05, 14.5, 14.37], [1.92, 9.32, 16.73], [0.03, 7.23, 17.11], [1.93, 12.59, 16.7], [1.93, 1.56, 31.4], [0.03, 1.56, 29.54], [1.93, 1.56, 27.69], [0.03, 1.56, 25.83], [1.93, 1.56, 23.97], [0.03, 1.55, 22.13], [1.93, 1.54, 20.26], [0.04, 1.58, 18.41], [1.93, 5.33, 31.4], [0.03, 5.33, 29.54], [1.93, 5.33, 27.69], [0.03, 5.33, 25.83], [1.93, 5.33, 23.97], [0.03, 5.33, 22.13], [1.93, 5.33, 20.28], [0.03, 5.31, 18.45], [0.03, 3.45, 31.4], [1.93, 3.45, 29.54], [0.03, 3.45, 27.69], [1.93, 3.45, 25.83], [0.03, 3.45, 23.97], [1.93, 3.44, 22.13], [0.03, 3.44, 20.32], [1.93, 3.44, 18.56], [1.93, 9.1, 31.4], [0.03, 9.1, 29.54], [1.93, 9.1, 27.69], [0.03, 9.1, 25.83], [1.93, 9.1, 23.97], [0.03, 9.09, 22.13], [1.93, 9.08, 20.29], [0.03, 9.12, 18.46], [0.03, 7.21, 31.4], [1.93, 7.21, 29.54], [0.03, 7.21, 27.69], [1.93, 7.21, 25.83], [0.03, 7.21, 23.97], [1.93, 7.21, 22.12], [0.03, 7.2, 20.27], [1.92, 7.16, 18.31], [1.93, 12.86, 31.4], [0.03, 12.86, 29.54], [1.93, 12.86, 27.69], [0.03, 12.86, 25.83], [1.93, 12.86, 23.97], [0.03, 12.88, 22.12], [1.93, 12.88, 20.27], [0.03, 12.87, 18.44], [0.03, 10.98, 31.4], [1.93, 10.98, 29.54], [0.03, 10.98, 27.69], [1.93, 10.98, 25.83], [0.03, 10.98, 23.97], [1.93, 10.98, 22.13], [0.03, 10.98, 20.32], [1.93, 10.97, 18.57], [0.03, 14.75, 31.4], [1.93, 14.75, 29.54], [0.03, 14.75, 27.69], [1.93, 14.75, 25.83], [0.03, 14.75, 23.97], [1.93, 14.75, 22.11], [0.03, 14.75, 20.26], [1.93, 14.71, 18.26]], "largest_force_eV_per_A": 0.074}, "notes_on_the_results": {"warnings": ["The joined cell has rearranged, moving an atom of Te in SiTe₂ by 2.0 Å, and another search could end elsewhere.", "Alone, the slab of SiTe₂ has rearranged, moving an atom of Te by 2.2 Å. Its bare levels are that slab's, and the work is measured against it.", "In the joined cell, through much of the slab of SiTe₂, some distances between neighbours have changed by about 0.3 Å beyond any strain, so it may no longer have the structure that is named."]}, "run_times": ["structure search with the learned potential PET-MAD and D3 (88 atoms): 180 s on 16 vCPUs (AMD EPYC).", "r²SCAN+rVV10 relaxation of a slab in our DFT code, 3 runs (24 to 88 atoms): 57 to 1,463 s each on 16 vCPUs (AMD EPYC).", "r²SCAN+rVV10 single point of a slab in our DFT code, 3 runs (24 to 88 atoms): 26 to 857 s each on 16 vCPUs (AMD EPYC)."]}